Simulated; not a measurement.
{"formula": "Cs2RbTl2Br7", "space_group": "I4/mmm", "property": "optical response and colour of a metal", "method": {"name": "r²SCAN+rVV10", "program": "dft", "known_error": "In our tests on 21 metals, its reflectance near 633 nm missed the measured one by 4 percentage points in the median, but by 19 to 28 in copper, TiN and AuAl₂, and in an earlier test by 38 in VN."}, "notes": ["The spectrum is that of independent particles, without local fields or spin–orbit coupling. The free electrons' damping isn't calculated, but taken as 0.1 eV. The transitions between bands are smeared by 0.1 eV, and their lifetimes, which would smooth peaks and dips, are left out.", "A reflectance is a flat surface's at normal incidence, and the colour is that of its mirror reflection in daylight. They and ε are means over polarisations. The film is free-standing and has that mean ε, and the sunlight is AM1.5G. The sphere is far smaller than the wavelength, and a value for a range is a mean over photon energy.", "The lowest plasmon is taken as the first energy at which ε₁ rises through zero with an ε₂ under 2, or under 5 if that zero is sharp. The strongest peak of energy loss can lie far higher."], "caution": "Some of these results are doubtful; see the notes after them.", "structure": {"cell": {"a": 5.676, "c": 29.353}, "sites": [["Cs", "4e", 0, 0, 0.18], ["Rb", "2a", 0, 0, 0], ["Tl", "4e", 0, 0, 0.3999], ["Br", "2b", 0, 0, 0.5], ["Br", "4e", 0, 0, 0.3008], ["Br", "8g", 0, 0.5, 0.0947]], "relaxed_in": "r²SCAN+rVV10", "starting_structure": "a calculated one from the Alexandria database"}, "values": {"unscreened_plasma_energy_of_free_electrons_eV": 2.27, "least_unscreened_plasma_energy_over_polarisations_eV": 0.06, "polarisation_of_plasmon_and_onset": "across c", "lowest_plasmon_eV": 1.38, "interband_onset_eV": 2.07, "width_of_clear_window_above_plasmon_eV": 0.69, "reflectance_percent": {"450 nm": 9, "550 nm": 13, "633 nm": 10, "650 nm": 9}, "permittivity_at_633_nm": {"ε1": 3.5, "ε2": 0.6}, "interband_ε2": {"0.5 eV": 6.8, "0.75 eV": 0.86, "1 eV": 0.0, "1.25 eV": 0.0, "1.5 eV": 0.0, "2 eV": 0.7, "3 eV": 1.1, "5 eV": 0.75}, "colour_CIELAB": {"L*": 41, "a*": -6, "b*": 7, "C*": 9}, "sunlight_absorbed_by_an_opaque_piece_percent": 74, "daylight_through_a_10_nm_film_percent": 84, "width_of_hyperbolic_range_eV": 0.41, "absorption_of_a_small_sphere_in_water_um2_per_um3": {"400 to 700 nm": 7.3, "700 to 1350 nm": 16}, "mean_interband_ε2_from_800_to_2500_nm": 1.3}, "ground_state": {"method": "r²SCAN+rVV10", "program": "dft", "energy_above_hull_meV_per_atom": 52, "magnetic_order": "none"}, "notes_on_the_results": {"notes": ["The free electrons' plasma energy is 2.27 eV (2.8 across c and 0.1 along c). The plasmon is given for light polarised across c, where the crystal conducts best. With the transitions between bands, the lowest plasmon lies at 1.38 eV, where that polarisation's ε₁ rises through zero and ε₂, with the free electrons' part, is 0.29. By axis, the lowest plasmons are: 1.38 eV across c and 0.91 eV along c.", "Up to 8 eV, the mean ε₂ of the transitions between bands has local peaks of 7.9 at 0.6 eV, 1.8 at 2.4 eV, 2.4 at 3.5 eV and 3.4 at 6.2 eV. For light polarised across c, the ε₂ of the transitions between bands first reaches 1 at 2.07 eV. It stays under 1 from the plasmon up to 2.07 eV, which is a clear window of 0.69 eV.", "At 633 nm, depending on the polarisation, it reflects 8% across c and 14% along c, a contrast of 6 points.", "Between 0.5 and 5 eV, a small sphere of it in water absorbs with its most prominent peak at 1.02 eV, where its cross-section for each volume is 101 μm² per μm³ and ε is −3.5 + 0.72i for the polarisation that absorbs most. The sphere's plasmon needs ε₁ near −3.5 and a small ε₂.", "From 0.92 eV to 1.33 eV the crystal is hyperbolic: ε₁ is negative for one polarisation and positive for another, and in both larger in size than ε₂. The loss matters least at 0.92 eV, where ε is −5.2 + 0.98i across c and 0.16 + 0.01i along c. Its lower end is set by the positive ε₁, and just beyond it ε is −0.04 + 0.01i along c. Its upper end is set by the negative ε₁, and just beyond it ε is −0.27 + 0.32i across c.", "Along the direction that has next to no free electrons, ε₁ is negative near 0.8 eV, just above a strong transition between bands. Local fields would move that resonance up, and its lifetime, which the smearing here gives no far tail, would weaken it. So a contrast, a colour or a hyperbolic range that rests on it is unreliable.", "The remaining notes are on the crystal's structure and ground state.", "In our runs, under 1% of the halogen-rich crystals that began from a measured structure were metals without moments. So the real crystal may distort, split its valences or take moments, and have a gap, though HSE06 seldom opened one in such a metal's own structure."]}, "run_times": {"this_property": ["r²SCAN+rVV10 single point with independent-particle optics (12 atoms, 128 k-points, 64-point k-mesh for the optics, 176 bands, k·p interpolation between the k-points): 1.8 min on 4 vCPUs (Intel Xeon)."]}}